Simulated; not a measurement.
{"what": "The least recoil energy that knocks Br off a surface, as in sputtering and in the ion step of plasma atomic layer etching", "surface": "a rearranged form of amorphous InGaZnO₄ with OH, then modified (OH replaced by Br: 2 in the cell, or 1.7 per nm²)", "kick": "It's given to the Br atom, along the outward normal.", "series": "Other records change the material, its ending, the modifier, its coverage, the kicked atoms or the angle.", "method": "Born–Oppenheimer molecular dynamics in plane-wave PAW DFT, with r²SCAN in VASP, a cutoff of 400 eV and no dipole correction. It has Γ alone, Gaussian smearing of 0.08 eV, whose free energy it follows, and the PAW files Br, Ga_d, H, In_d, O and Zn.", "search": "The kicked atoms are given one common velocity, and the rest start still, at 0 K. Velocity Verlet moves them on VASP's forces, with no thermostat and a time step that keeps each move under about 0.1 Å. As bonds stretch, the electrons are solved again from spin-polarised starts, and a lower state is taken. A trial near the threshold then goes back to about where that state became the lower. The energy that it still gains is added to the outward motion of the kicked atoms and their ligands. A trial ends once the leading atom has turned back, or has come clear, with whatever it carries, by 2.5 Å more than the covalent radii's sum and at least 4 Å, or by 0.8 Å less once it's over the whole slab and pulled by under 0.2 eV/Å. One that does neither in 1.6 ps or 700 steps, or that nears the slab's next image, counts as not leaving. One that is clear counts as leaving if it has energy to spare. That is its kinetic energy along the normal, less the binding that remains and the numerical drift of the total energy, of which a hot molecule, or one with atoms that weren't kicked, is charged only its rise's share. The binding comes from the slab and the fragment calculated apart, each neutral and as it stands. Kicks are tried until one that takes it off and one that doesn't lie within 6%. That assumes that a stronger kick never does less, which can fail where the atom runs into others or can take them with it. Where that seemed likely, a weaker kick was tried too.", "limits": "This is one site and one direction, and counts only the first flight. What leaves is taken to be neutral, and the electrons stay in their lowest state that was found. Their total spin is free to change, which a real flight may be too quick for, and would then cost more. There are no vibrations, which would spread the threshold, and no spin–orbit coupling, which would lower it for a heavy open-shell atom. It isn't the ion energy at which sputtering begins, since an ion passes on only part of its energy, and that has to be turned outwards.", "check_against_measurements": "Three thresholds in r²SCAN were checked against electron-beam damage. A threshold's largest part is the energy to free an atom, which was checked by 24 elements' cohesive energies, without zero-point or spin–orbit terms. In r²SCAN those are a mean of 0.36 eV (6%) off, and the differences between elements 0.51 eV (25%), of which 94% have the right sign. The three thresholds meet the marks that were set beforehand, and those differences miss theirs, of 20%. Neither check has a surface of this sort, so it's unchecked.", "slab": "Ga₁₂In₁₂Zn₁₂Br₂H₁₂O₅₃, over 116 Å². The slab was cut from a glass that the learned potential PET-MAD-S 1.6 quenched from the melt, and that r²SCAN+rVV10 relaxed to zero stress. Its lower part is held, and carries three split water molecules. That potential placed the water, and annealed the slab, and r²SCAN+rVV10 then chose among several forms. This is one patch of 1.2 nm² of one glass, whose sites differ from each other and from other patches'. All that, and any count in its name, describes the surface as it was first made. A further search with nothing added, on learned potentials and then in DFT, found a rearranged form, which is the start here. Its energy against the first, in eV a cell, is -0.44 in r²SCAN+rVV10, -0.20 in RPBE and -0.43 in rev-vdW-DF2. Back bonds broken: 3 Ga–O, 2 In–O and 1 Zn–O. New ones: 2 In–O, 1 Ga–O and 1 Zn–O. A real surface needn't have this form. The modified layer is the lowest, in r²SCAN+rVV10 in our DFT code, of those that learned potentials proposed after 4,905 trial structures. A plasma leaves a layer that is less ordered, and often thicker. Its lattice is r²SCAN+rVV10's, from our DFT code. Its free atoms were relaxed in r²SCAN in VASP, to a largest force of 0.04 eV/Å.", "threshold_in_r²SCAN": {"eV": 4.93, "between_eV": [4.842, 5.108], "found": "where the spare energy vanishes, by interpolation", "the_Br_leaves_just_above_it_as": "Br", "ratio_to_the_frozen_removal_energy": 1.23}, "the_kicked_atoms": {"about": "In r²SCAN, before the kick. Bonds are judged by distance, up to 1.25 times the covalent radii's sum, but none is counted between a compound's cations, and only one for an H on a non-metal. Bader's charges scatter by about 0.1 e between like atoms.", "kicked_mass_Da": 79.9, "depth_of_the_Br_under_the_highest_atom_Å": 0.85, "bonds_to_the_rest_Å": {"Br–Ga": [2.3]}, "Bader_charges_e": {"the_kicked_Br": -0.53, "mean_of_the_atoms_that_hold_it": {"Ga": 1.76}}, "the_slab's_gap_on_these_k_points_eV": 2.02}, "frozen_removal_energy": {"about": "The energy to take the kicked atoms far away with every atom frozen, theirs and the slab's, as single points on the r²SCAN structure. The slab and the free atoms are each neutral, and each the lowest that a few starting spins led to. The other methods start from r²SCAN's electronic states, and only rVV10 has long-range dispersion. Nothing relaxes, so it's more than a desorption energy.", "eV": {"r²SCAN": 4.0, "r²SCAN+rVV10": 4.15, "PBEsol": 3.97, "RPBE": 3.42, "HSE06": 3.94}, "the_methods": "agree that it costs energy", "spread_eV": 0.73, "spread_%_of_r²SCAN's": 18.1, "moments_in_r²SCAN_μB": {"free Br": 1, "the slab that is left": 1.0}}, "trials_in_r²SCAN": [{"kick_eV": 4.842, "outcome": "Br comes clear, but would fall back", "after_fs": 181, "steps_calculated": 123, "highest_rise_Å": 3.38, "kinetic_energy_along_the_normal_eV": 0.39, "binding_that_remains_eV": 0.53, "spare_eV": -0.11, "gained_by_changes_of_spin_state_eV": 0.04, "drift_of_the_total_energy_%_of_the_kick": -0.5}, {"kick_eV": 5.108, "outcome": "Br leaves", "after_fs": 163, "steps_calculated": 111, "highest_rise_Å": 3.44, "kinetic_energy_along_the_normal_eV": 0.7, "binding_that_remains_eV": 0.5, "spare_eV": 0.23, "gained_by_changes_of_spin_state_eV": 0.04, "drift_of_the_total_energy_%_of_the_kick": -0.5}, {"kick_eV": 5.894, "outcome": "Br leaves", "after_fs": 129, "steps_calculated": 88, "highest_rise_Å": 3.42, "kinetic_energy_along_the_normal_eV": 1.64, "binding_that_remains_eV": 0.49, "spare_eV": 1.16, "gained_by_changes_of_spin_state_eV": 0.04, "drift_of_the_total_energy_%_of_the_kick": -0.1}], "the_slowest_flight_that_left": {"about": "In r²SCAN, after the kick of 5.108 eV. The rise, the kinetic energy and the pull are along the normal, for the centre of mass of the kicked atoms with any ligands that hung on them, less any that have broken away. Their moment is that within the PAW spheres, which hold only part of it.", "columns": ["fs", "rise_Å", "kinetic_energy_eV", "the_cell's_potential_energy_eV", "pull_back_eV_per_Å", "moment_μB"], "rows": [[14.8, 0.51, 4.5, 0.58, 1.9, 0.0], [31.3, 1.02, 3.47, 1.48, 2.02, 0.0], [49.3, 1.5, 2.55, 2.23, 1.75, 0.0], [71.8, 2.01, 1.75, 2.92, 1.4, 0.0], [98.8, 2.51, 1.15, 3.57, 1.01, 0.0], [131.8, 3.02, 0.84, 3.85, 0.45, 0.37]], "hardest_pull_eV_per_Å": 2.07, "at_a_rise_of_Å": 0.84, "as_Br_comes_clear": {"angle_from_the_normal_deg": 30, "kinetic_energy_of_its_sideways_motion_eV": 0.23, "kinetic_energy_of_the_slab_eV": 0.35, "largest_move_of_an_atom_of_the_slab_Å": 0.54}}, "least_energy_of_a_particle_that_could_give_the_kick": {"about": "By the kinematics of one elastic head-on collision, from the r²SCAN threshold. They hold only for one direct hit from behind the atom, as by an electron that has crossed a thin foil, and aren't thresholds for a plasma's ions.", "an_ion_eV": {"He": 27.1, "Ne": 7.65, "Ar": 5.54, "Kr": 4.93, "Xe": 5.24}, "an_electron_keV": 156.0}, "tests_of_the_method": {"The frozen removal energy in r²SCAN on a shifted 2×2 mesh": {"eV": 4.09, "difference_eV": 0.1, "difference_%": 2.4}, "The frozen removal energy in r²SCAN with harder or semicore PAW files at 600 eV": {"eV": 4.0, "difference_eV": 0.0, "difference_%": 0.1}}, "structure": {"about": "In Å, with atoms counted from 0.", "cell": [[10.829, 0.0, 0.0], [0.318, 10.751, 0.0], [0.0, 0.0, 26.0]], "symbols": ["O", "O", "Zn", "Zn", "O", "In", "In", "O", "O", "O", "Zn", "O", "O", "In", "Ga", "Ga", "O", "O", "O", "O", "O", "Zn", "O", "In", "In", "O", "O", "O", "O", "In", "O", "In", "Zn", "O", "Ga", "Zn", "In", "O", "Zn", "O", "O", "H", "H", "O", "H", "H", "O", "H", "H", "In", "O", "O", "O", "O", "Ga", "O", "O", "Zn", "O", "O", "Ga", "O", "O", "O", "Ga", "Ga", "In", "Zn", "Zn", "In", "In", "Ga", "O", "O", "O", "Ga", "O", "O", "Zn", "Zn", "O", "O", "O", "O", "Ga", "Ga", "Ga", "O", "O", "O", "O", "H", "O", "H", "O", "O", "H", "O", "H", "Br", "H", "Br", "H"], "positions": [[8.868, 9.608, 3.05], [4.489, 2.702, 5.114], [3.717, 7.121, 3.902], [6.086, 3.032, 4.03], [6.423, 4.947, 3.963], [3.377, 4.463, 5.578], [2.622, 1.39, 5.402], [1.716, 3.176, 5.243], [3.888, 10.652, 4.162], [0.259, 7.92, 5.051], [0.766, 6.134, 4.088], [2.601, 5.678, 4.016], [10.501, 5.272, 5.447], [7.698, 0.346, 4.124], [4.83, 9.322, 5.173], [9.493, 8.29, 4.071], [5.386, 7.717, 4.442], [3.435, 8.628, 6.243], [8.09, 4.944, 6.619], [6.345, 10.305, 5.376], [8.415, 7.617, 5.45], [1.709, 9.127, 5.236], [9.246, 10.39, 5.787], [6.727, 6.307, 5.645], [10.23, 7.105, 6.838], [7.258, 2.042, 5.269], [2.184, 5.177, 7.183], [3.678, 0.929, 7.12], [9.913, 2.411, 6.734], [0.573, 3.853, 6.89], [4.987, 5.459, 6.582], [7.68, 9.351, 6.783], [4.381, 7.154, 7.381], [0.994, 0.127, 5.881], [10.218, 0.599, 6.681], [8.079, 2.971, 6.749], [5.629, 1.426, 6.6], [6.286, 7.765, 7.385], [2.419, 8.978, 7.968], [6.467, 2.804, 7.964], [10.09, 6.826, 2.95], [9.985, 6.903, 2.0], [9.552, 5.044, 5.396], [6.706, 1.677, 2.732], [6.159, 1.301, 2.038], [6.772, 5.285, 3.134], [2.513, 8.651, 3.381], [1.832, 8.44, 2.737], [3.297, 10.146, 3.561], [2.395, 5.436, 9.253], [0.549, 8.542, 7.81], [3.36, 7.418, 8.953], [10.399, 5.437, 8.213], [7.14, 5.719, 9.234], [10.233, 9.286, 9.101], [8.746, 8.271, 8.453], [6.613, 0.111, 8.014], [5.769, 4.61, 8.227], [2.857, 10.234, 9.333], [1.45, 2.215, 8.156], [2.889, 1.215, 8.771], [9.879, 0.313, 8.542], [3.481, 1.907, 10.393], [8.824, 3.014, 9.346], [8.77, 4.889, 8.862], [7.069, 7.55, 9.075], [7.355, 1.426, 9.406], [4.117, 8.668, 10.269], [9.459, 0.622, 12.019], [1.959, 2.543, 11.962], [10.718, 2.179, 9.487], [4.685, 3.285, 10.746], [8.306, 8.046, 11.809], [0.471, 1.117, 11.201], [10.229, 6.474, 12.825], [7.835, 3.733, 11.653], [8.046, 0.0, 10.805], [1.088, 3.885, 10.43], [10.258, 8.356, 12.387], [1.72, 10.15, 11.003], [6.447, 2.764, 10.891], [6.08, 8.616, 10.216], [9.168, 5.053, 10.879], [11.057, 8.91, 10.68], [8.438, 6.29, 12.28], [7.193, 9.456, 11.475], [0.161, 5.212, 11.557], [7.217, 5.059, 12.742], [9.926, -0.711, 13.33], [3.741, 3.795, 12.291], [1.368, 6.44, 10.785], [1.06, 7.371, 10.649], [8.988, 2.486, 12.42], [9.774, 2.953, 12.786], [13.917, 9.06, 11.847], [0.492, 3.902, 12.946], [0.577, 4.266, 13.837], [4.295, 4.567, 9.508], [-0.127, -0.451, 13.847], [2.212, 1.082, 14.061], [14.432, 9.491, 12.547], [5.979, 10.359, 13.212], [4.201, 3.831, 13.14]], "held_atoms": [0, 1, 2, 3, 4, 5, 6, 7, 8, 9, 10, 11, 12, 13, 14, 15, 16, 17, 18, 19, 20, 21, 22, 23, 24, 25, 26, 27, 28, 29, 30, 31, 32, 33, 34, 35, 36, 37, 38, 39, 40, 41, 42, 43, 44, 45, 46, 47, 48], "kicked_atoms": [101], "direction_of_the_kick": [0, 0, 1], "moves_of_over_0.2_Å_by_the_end_of_the_trial_at_5.108_eV": {"Zn 68": [-0.06, 0.07, 0.24], "O 72": [-0.08, 0.08, 0.53], "O 76": [-0.23, 0.13, 0.37], "O 81": [0.0, -0.01, 0.21], "Ga 85": [-0.06, -0.01, 0.27], "Br 101": [0.68, -0.62, 3.44]}}, "run_times": ["r²SCAN relaxation in VASP (103 atoms): 893 s on 32 vCPUs (AMD EPYC).", "single point in VASP (r²SCAN), 9 runs (102 to 103 atoms): 116 to 986 s each on 32 vCPUs (AMD EPYC, Intel Xeon).", "single points of a free atom or molecule in VASP, in several spin states (r²SCAN), 2 runs (1 atoms): 54 to 69 s each on 16 vCPUs (AMD EPYC).", "a leg of a r²SCAN trajectory in VASP, 6 runs (103 atoms): 1,415 to 5,357 s each on 32 vCPUs (AMD EPYC).", "single points in VASP (r²SCAN, r²SCAN+rVV10, PBEsol, RPBE), 2 runs (102 to 103 atoms): 171 to 415 s each on 32 vCPUs (AMD EPYC).", "single points of a free atom or molecule in VASP, in several spin states (r²SCAN, r²SCAN+rVV10, PBEsol, RPBE) (1 atoms): 83 s on 16 vCPUs (AMD EPYC).", "r²SCAN single point in VASP, with Bader's charges by critic2 (103 atoms): 173 s on 32 vCPUs (AMD EPYC).", "single points in VASP (r²SCAN, HSE06), 2 runs (102 to 103 atoms): 820 to 1,271 s each on 32 vCPUs (AMD EPYC).", "single points of a free atom or molecule in VASP, in several spin states (r²SCAN, HSE06) (1 atoms): 62 s on 16 vCPUs (Intel Xeon)."]}